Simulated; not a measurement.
{"material": "Nb₃Pb on 3C-SiC(110)", "family": "contacts to silicon carbide", "design": {"semiconductor": "3C-SiC", "face": "(110)", "contact": "Nb3Pb"}, "name": "Nb₃Pb on 3C-SiC(110)", "semiconductor": "3C-SiC", "semiconductor_face": "(110)", "contact": "Nb3Pb", "contact_structure": "relaxed from COD 1523834", "contact_space_group": "Pm-3n", "spin": "none, so any magnetic order is left out", "terminating_element": null, "segregated_element": null, "method": "Periodic cells of alternating semiconductor and contact, each with two interfaces and its own orientation of the contact, which takes the strain. The learned potential PET-MAD chose each cell's endings and arrangement. Our DFT code then relaxed all but the semiconductor's middle in r²SCAN (PAW, 480 eV). A barrier joins r²SCAN's Fermi level to the bulk's HSE06 band edges through the electrostatic potential in that middle, with spin–orbit coupling in the valence edge. It and the interface energy are means of the cell's two interfaces. The interface energy is against the bulk semiconductor and the strained contact, whose strain energy is the learned potential's, at the chemical potentials given, which are in the middle of any range that is left free, and against the pure element for any added atoms. That with no reservoir has each cell at the potentials that favour it least, of those that the two crystals allow. A relaxation has settled once its forces are under 0.12 eV/Å and the next step promises under 0.03 eV, or once they are under 0.35 eV/Å and two steps have gained under 0.03 eV.", "check_against_measurements": {"summary": "This method failed its comparison with measurements on such contacts. Against 8 published barriers of cleanly laid or reacted contacts on bare 6H-SiC, it was 0.39 eV off (root mean square), and 0.18 eV too high on average. Seven more, on oxygen-covered 3C-SiC, were 0.71 eV too low. Over all 15, the difference between two contacts was 0.51 eV off, which is worse than the 0.41 eV of predicting none, and had the right sign in only 12 of 23 pairs that differ by 0.2 eV or more. Most compounds, and interface energies, are unchecked. The calculated gaps are 0.11 to 0.14 eV under the measured ones in Hara's thesis (Kyoto University). So these values are this method's, and aren't known to be a real contact's.", "properties": {}}, "notes": ["with one cell, the barrier is that of the arrangement found, and another search could give a different one", "every interface is clean and at 0 K; the search lets the outer 3 to 4 Å of each crystal mix, which for a reactive metal can take up most or all of the contact, as that may be only 11 Å thick", "the search is short and can miss the lowest arrangement, and the barriers have no image lowering or band bending", "the k-mesh is shifted to leave out the zone's centre, so states at a band's very edge aren't sampled; a negative barrier means that the Fermi level lies in the band, and its size is rough", "VASP supplied the band edges' small steps from the k-mesh to the true extrema, and the spin–orbit shift"], "caution": "Some of these results are doubtful; see the notes after them.", "electron_barrier_eV": 0.18, "hole_barrier_eV": 2.05, "hse06_band_gap_eV": 2.22, "interface_energy_J_per_m2": 1.4, "interface_energy_with_no_reservoir_J_per_m2": 1.4, "values_are": "means over the cells", "cells_without_a_result": 0, "barrier_standard_error_eV": 0.27, "barrier_standard_error_is": "from the 0.27 eV by which such a contact's cells usually scatter", "chemical_potentials_against_the_elements_eV": {"Si": -0.36, "C": -0.36, "Nb": 0.03, "Pb": 0.03}, "cells": [{"contact_face": "(110)", "contact_strains_percent": [-0.4, -0.4], "area_angstrom2": 40.2, "formula": "C41Nb23Pb6Si41", "electron_barrier_eV": 0.18, "hole_barrier_eV": 2.05, "interface_energy_J_per_m2": 1.4, "rough_electron_barriers_at_the_semiconductors_upper_and_lower_faces_from_the_field_in_its_middle_eV": [0.43, -0.08], "k_mesh": [6, 4, 1], "largest_force_eV_per_angstrom": 0.068, "relaxation_settled": true, "thickest_mixed_layer_angstrom": 0.0, "contact_atoms": 29, "contact_atoms_over_3.6_angstrom_from_the_semiconductors": 18, "structure_from_the_learned_potential": {"lattice_angstrom": [[3.079, 4.354, 0.0], [-6.157, 4.354, 0.0], [-0.069, -2.128, 34.789]], "species": ["Nb", "Nb", "Pb", "Pb", "Nb", "Nb", "Nb", "Nb", "Nb", "C", "Si", "Si", "Si", "C", "C", "C", "Si", "C", "Si", "Si", "C", "Si", "C", "Si", "C", "Si", "C", "Si", "C", "Si", "C", "Si", "C", "Si", "C", "Si", "C", "Si", "C", "Si", "C", "Si", "C", "Si", "C", "Si", "C", "Si", "C", "Si", "C", "Si", "C", "Si", "C", "Si", "C", "Si", "C", "Si", "C", "Si", "C", "Si", "C", "Si", "C", "Si", "C", "Si", "Si", "Si", "C", "C", "C", "Si", "C", "C", "C", "Si", "Si", "C", "Si", "Si", "Si", "C", "C", "Si", "C", "Si", "C", "Nb", "Nb", "Nb", "Nb", "Nb", "Nb", "Pb", "Pb", "Nb", "Nb", "Nb", "Nb", "Nb", "Nb", "Pb", "Pb", "Nb", "Nb", "Nb", "Nb"], "cartesian_positions_angstrom": [[-1.542, 6.032, -12.995], [-1.455, 2.815, -12.973], [-3.917, 4.472, -12.144], [0.935, 4.401, -12.002], [-0.011, 1.861, -10.767], [-3.087, 7.051, -10.75], [-3.106, 2.243, -10.471], [-1.496, 4.374, -10.216], [-4.515, 4.516, -9.347], [-0.113, 3.354, -8.55], [1.504, 2.484, -8.499], [-1.641, 6.359, -8.444], [-1.484, 2.109, -8.447], [-3.038, 3.229, -8.432], [-3.018, 7.671, -8.436], [-4.61, 5.46, -7.018], [-0.02, 4.346, -6.964], [1.529, 5.408, -6.905], [-3.055, 4.335, -6.903], [-0.008, 0.026, -6.91], [-1.544, 5.412, -6.852], [-1.542, 6.533, -5.358], [-3.089, 3.258, -5.38], [-4.613, 6.534, -5.411], [-3.07, 7.623, -5.396], [-1.542, 2.17, -5.379], [-0.001, 3.255, -5.413], [-3.079, 4.354, -3.848], [-1.539, 5.442, -3.848], [-6.157, 4.354, -3.848], [-4.618, 5.442, -3.848], [0.0, 4.354, -3.848], [-1.539, 1.088, -3.848], [-1.539, 6.531, -2.309], [-3.079, 3.265, -2.309], [-4.618, 6.531, -2.309], [-3.079, 7.619, -2.309], [-1.539, 2.177, -2.309], [0.0, 3.265, -2.309], [-3.079, 4.354, -0.77], [-1.539, 5.442, -0.77], [-6.157, 4.354, -0.77], [-4.618, 5.442, -0.77], [0.0, 4.354, -0.77], [-1.539, 1.088, -0.77], [-1.539, 6.531, 0.77], [-3.079, 3.265, 0.77], [-4.618, 6.531, 0.77], [-3.079, 7.619, 0.77], [-1.539, 2.177, 0.77], [0.0, 3.265, 0.77], [-3.079, 4.354, 2.309], [-1.539, 5.442, 2.309], [-6.157, 4.354, 2.309], [-4.618, 5.442, 2.309], [0.0, 4.354, 2.309], [-1.539, 1.088, 2.309], [-1.539, 6.531, 3.848], [-3.079, 3.265, 3.848], [-4.618, 6.531, 3.848], [-3.079, 7.619, 3.848], [-1.539, 2.177, 3.848], [0.0, 3.265, 3.848], [-3.079, 4.352, 5.393], [-1.539, 5.439, 5.391], [-6.156, 4.356, 5.379], [-4.617, 5.442, 5.386], [-0.001, 4.348, 5.396], [-1.541, 1.087, 5.39], [1.543, 2.18, 6.918], [-1.538, 6.525, 6.927], [-1.543, 2.173, 6.928], [-3.074, 7.619, 6.914], [-0.004, 3.261, 6.946], [-3.078, 3.261, 6.947], [0.001, 0.021, 8.425], [-4.601, 5.429, 8.451], [1.522, 5.422, 8.464], [-1.539, 5.437, 8.48], [-3.08, 4.342, 8.493], [-0.005, 4.326, 8.525], [-3.084, 7.665, 9.948], [-4.58, 6.536, 9.964], [-1.53, 2.161, 9.974], [-1.584, 6.568, 9.981], [0.007, 3.194, 10.003], [-3.035, 3.281, 10.09], [3.009, 4.335, 11.532], [-4.527, 5.586, 11.593], [-2.682, 4.569, 11.615], [-1.436, 1.246, 11.63], [0.055, 2.84, 12.182], [-0.348, 6.258, 12.201], [-3.176, 6.7, 13.366], [-4.616, 4.469, 13.491], [1.521, 5.052, 13.87], [-1.627, 3.992, 14.02], [0.645, 2.371, 15.156], [-0.763, 6.599, 15.155], [-3.129, 5.034, 16.088], [-3.147, 8.302, 16.078], [-1.597, 2.319, 17.055], [-0.06, 4.495, 17.058], [-4.68, 6.13, 17.994], [-1.6, 7.212, 17.988], [-2.368, 4.483, 18.943], [2.251, 4.499, 18.928], [-0.045, 2.858, 19.911], [-0.051, 6.11, 19.888], [-4.69, 4.507, 20.829], [-3.151, 6.675, 20.784]]}, "structure_relaxed_in_r2scan": {"lattice_angstrom": [[3.079, 4.354, 0.0], [-6.157, 4.354, 0.0], [-0.066, -2.124, 34.776]], "species": ["Nb", "Nb", "Pb", "Pb", "Nb", "Nb", "Nb", "Nb", "Nb", "C", "Si", "Si", "Si", "C", "C", "C", "Si", "C", "Si", "Si", "C", "Si", "C", "Si", "C", "Si", "C", "Si", "C", "Si", "C", "Si", "C", "Si", "C", "Si", "C", "Si", "C", "Si", "C", "Si", "C", "Si", "C", "Si", "C", "Si", "C", "Si", "C", "Si", "C", "Si", "C", "Si", "C", "Si", "C", "Si", "C", "Si", "C", "Si", "C", "Si", "C", "Si", "C", "Si", "Si", "Si", "C", "C", "C", "Si", "C", "C", "C", "Si", "Si", "C", "Si", "Si", "Si", "C", "C", "Si", "C", "Si", "C", "Nb", "Nb", "Nb", "Nb", "Nb", "Nb", "Pb", "Pb", "Nb", "Nb", "Nb", "Nb", "Nb", "Nb", "Pb", "Pb", "Nb", "Nb", "Nb", "Nb"], "cartesian_positions_angstrom": [[-1.556, 6.005, -12.975], [-1.497, 2.786, -12.995], [-3.955, 4.462, -12.142], [0.928, 4.372, -12.018], [-0.013, 1.902, -10.656], [-3.093, 7.068, -10.744], [-3.062, 2.241, -10.468], [-1.545, 4.375, -10.276], [-4.52, 4.478, -9.314], [-0.112, 3.383, -8.555], [1.482, 2.466, -8.504], [-1.655, 6.316, -8.482], [-1.469, 2.113, -8.434], [-3.027, 3.219, -8.428], [-3.036, 7.649, -8.441], [-4.61, 5.464, -7.014], [-0.019, 4.357, -6.967], [1.534, 5.414, -6.897], [-3.05, 4.331, -6.907], [-0.009, 0.017, -6.92], [-1.546, 5.42, -6.855], [-1.542, 6.534, -5.365], [-3.088, 3.26, -5.377], [-4.614, 6.533, -5.412], [-3.071, 7.623, -5.392], [-1.539, 2.172, -5.382], [0.001, 3.258, -5.411], [-3.079, 4.354, -3.848], [-1.539, 5.442, -3.848], [-6.157, 4.354, -3.848], [-4.618, 5.442, -3.848], [0.0, 4.354, -3.848], [-1.539, 1.088, -3.848], [-1.539, 6.531, -2.309], [-3.079, 3.265, -2.309], [-4.618, 6.531, -2.309], [-3.079, 7.619, -2.309], [-1.539, 2.177, -2.309], [0.0, 3.265, -2.309], [-3.079, 4.354, -0.77], [-1.539, 5.442, -0.77], [-6.157, 4.354, -0.77], [-4.618, 5.442, -0.77], [0.0, 4.354, -0.77], [-1.539, 1.088, -0.77], [-1.539, 6.531, 0.77], [-3.079, 3.265, 0.77], [-4.618, 6.531, 0.77], [-3.079, 7.619, 0.77], [-1.539, 2.177, 0.77], [0.0, 3.265, 0.77], [-3.079, 4.354, 2.309], [-1.539, 5.442, 2.309], [-6.157, 4.354, 2.309], [-4.618, 5.442, 2.309], [0.0, 4.354, 2.309], [-1.539, 1.088, 2.309], [-1.539, 6.531, 3.848], [-3.079, 3.265, 3.848], [-4.618, 6.531, 3.848], [-3.079, 7.619, 3.848], [-1.539, 2.177, 3.848], [0.0, 3.265, 3.848], [-3.079, 4.355, 5.395], [-1.538, 5.441, 5.39], [-6.156, 4.358, 5.379], [-4.617, 5.445, 5.383], [0.0, 4.35, 5.4], [-1.54, 1.089, 5.388], [1.544, 2.186, 6.918], [-1.54, 6.529, 6.93], [-1.543, 2.177, 6.931], [-3.074, 7.625, 6.908], [-0.005, 3.266, 6.946], [-3.078, 3.263, 6.944], [0.001, 0.033, 8.422], [-4.595, 5.434, 8.443], [1.52, 5.432, 8.46], [-1.54, 5.443, 8.482], [-3.075, 4.346, 8.492], [-0.004, 4.333, 8.534], [-3.087, 7.678, 9.931], [-4.583, 6.546, 9.955], [-1.512, 2.164, 9.981], [-1.589, 6.583, 9.984], [0.014, 3.19, 9.993], [-3.038, 3.289, 10.098], [3.033, 4.29, 11.552], [-4.482, 5.584, 11.575], [-2.732, 4.565, 11.616], [-1.424, 1.202, 11.611], [0.068, 2.737, 12.22], [-0.314, 6.223, 12.175], [-3.185, 6.69, 13.402], [-4.624, 4.472, 13.515], [1.484, 5.037, 13.876], [-1.615, 4.026, 13.967], [0.617, 2.365, 15.171], [-0.755, 6.603, 15.174], [-3.149, 5.036, 16.112], [-3.149, 8.276, 16.063], [-1.609, 2.327, 17.072], [-0.069, 4.494, 17.071], [-4.658, 6.137, 18.0], [-1.605, 7.222, 17.98], [-2.364, 4.485, 18.947], [2.254, 4.514, 18.911], [-0.059, 2.885, 19.902], [-0.044, 6.104, 19.89], [-4.687, 4.491, 20.788], [-3.15, 6.679, 20.745]]}}], "notes_on_the_results": {"notes": ["at electron barriers under 0.02 eV the Fermi level is inside r²SCAN's own conduction band, whose electrons may hold the barrier up"]}, "run_times": ["structure search with the learned potential PET-MAD (111 atoms): 774 s on 16 vCPUs (AMD EPYC).", "r²SCAN relaxation in our DFT code (111 atoms): 94 s on 16 vCPUs (Intel Xeon).", "r²SCAN single point in our DFT code (111 atoms): 294 s on 16 vCPUs (Intel Xeon)."]}